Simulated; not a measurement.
{"formula": "La4CuAg", "space_group": "P4/mmm", "property": "electric field gradients and quadrupole couplings", "method": {"name": "r²SCAN", "program": "dft", "known_error": "In our tests on 74 crystals, none a known magnet or with a U, 83 quadrupole couplings lay typically 10% from the measured ones, but small ones can be far off, and in four salts with nearly degenerate d orbitals Fe's Mössbauer splittings were mostly 1.6 to 3 times too large."}, "notes": ["The gradients are for atoms at rest. Vzz is the tensor's principal value of largest size. A coupling is the size of eQVzz/h, for the isotope's tabulated quadrupole moment Q (Stone, IAEA, INDC(NDS)-0833, 2021). A site's number counts its element's sites in the structure's order.", "The gradients are those of the magnetic state, whose order, uneven filling of the orbitals or slight distortion can give a site a gradient or an asymmetry that the structure's symmetry forbids. Where it makes a site's atoms differ, the largest is given. An NQR line leaves out the hyperfine field of that order, which would split it.", "The remaining notes are on the crystal's structure and ground state.", "r²SCAN can give a metal moments that are too large, or that the real one lacks, and can choose the wrong order."], "caution": "Some of these results are doubtful; see the notes after them.", "structure": {"cell": {"a": 3.764, "c": 12.813}, "sites": [["La", "2g", 0, 0, 0.3504], ["La", "2h", 0.5, 0.5, 0.1337], ["Cu", "1a", 0, 0, 0], ["Ag", "1d", 0.5, 0.5, 0.5]], "relaxed_in": "r²SCAN", "starting_structure": "a calculated one from the Alexandria database"}, "values": {"sites": {"La1": {"Vzz_1e21_V_per_m2": 0.75, "asymmetry": 0.0, "isotope": "139La", "quadrupole_coupling_size_MHz": 3.76, "highest_NQR_line_MHz": 0.805}, "La2": {"Vzz_1e21_V_per_m2": 4.81, "asymmetry": 0.0, "isotope": "139La", "quadrupole_coupling_size_MHz": 24.0, "highest_NQR_line_MHz": 5.13}, "Cu": {"Vzz_1e21_V_per_m2": -1.52, "asymmetry": 0.0, "Vzz_axis": "along c", "isotope": "63Cu", "quadrupole_coupling_size_MHz": 8.1, "highest_NQR_line_MHz": 4.05}, "Ag": {"Vzz_1e21_V_per_m2": -3.08, "asymmetry": 0.0}}}, "ground_state": {"method": "r²SCAN", "program": "dft", "energy_above_hull_meV_per_atom": 21, "magnetic_order": "ferromagnetic"}, "notes_on_the_results": {"notes": ["By Löwdin's projections, Cu's d orbitals hold 9.70 electrons, and dxy + dx²−y² − (dxz + dyz)/2 − dz² is −0.01, with z along the axis of Vzz. These counts move charge from anions to cations, so they compare only between sites with like neighbours, and to about 0.03 electron. A positive imbalance makes Vzz more positive, but uneven p orbitals, which aren't counted, often outweigh it.", "At La1, La2 and Ag, a coarser mesh of k-points may change the gradient by up to a quarter, or by 0.04 × 10²¹ V/m² where it is small."]}, "run_times": {"this_property": ["r²SCAN single point with electric field gradients, 2 runs (6 atoms, spin-polarised): 31 s (1,014 k-points) and 53 s (2,312 k-points) on 16 vCPUs (AMD EPYC).", "r²SCAN single point (6 atoms, 512 k-points, spin-polarised): 70 s on 4 vCPUs (AMD EPYC).", "Together these used 27 vCPU-minutes."]}}